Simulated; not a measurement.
{"formula": "Hf9Mo4Si", "space_group": "P6_3/mmc", "property": "relaxed structure and formation energy", "method": {"name": "r²SCAN", "program": "dft", "known_error": "On alloys and other crystals with few anions or none in our tests, it missed measured formation enthalpies by 0.05 eV per atom and volumes by 1.5% on average. Its competing phases and elements may have used any of our builds. Put on one zero, their energies agreed within 0.13 meV per atom in nine of ten, but about one magnetic run in fifty ended in another state."}, "notes": ["A learned potential took the relaxation's first steps, and DFT finished it. No distortion of lower symmetry was looked for, except any that an order of spins or orbitals brings, so the crystal may be unstable against one.", "The values with spin–orbit coupling rest on a further run, with no atom moved. All the others leave it out.", "The hull is built from a list of measured and predicted phases of these elements, in the same method. Most of those were relaxed by a learned potential and then loosely by DFT, which in a few left the potential's cell as it was.", "In our tests the cohesive energies of 22 transition metals missed by 0.4 eV per atom on average, and a compound carries its elements' errors in proportion.", "The states at the Fermi level are averaged over about 0.1 eV.", "A label such as Hf1 counts that element's sites, in the structure's order.", "The formation energy is relative to hcp Hf, bcc Mo and diamond Si.", "Our list of phases has no other structure of this formula, so none was compared."], "structure": {"cell": {"a": 8.631, "c": 8.659}, "sites": [["Hf", "6h", 0.5379, 0.0758, 0.25], ["Hf", "12k", 0.1976, 0.3952, 0.045], ["Mo", "2a", 0, 0, 0], ["Mo", "6h", 0.8905, 0.781, 0.25], ["Si", "2c", "1/3", "2/3", 0.25]], "relaxed_in": "r²SCAN", "before_relaxation": {"source": "a calculated one from the Materials Project", "space_group": "P6_3/mmc", "cell": {"a": 8.648, "c": 8.723}, "sites": [["Hf", "6h", 0.5368, 0.0736, 0.25], ["Hf", "12k", 0.1975, 0.395, 0.0452], ["Mo", "2a", 0, 0, 0], ["Mo", "6h", 0.8898, 0.7796, 0.25], ["Si", "2c", "1/3", "2/3", 0.25]]}}, "values": {"formation_energy_eV_per_atom": -0.231, "energy_above_hull_meV_per_atom": 9, "cohesive_energy_eV_per_atom": 6.26, "band_gap_eV": 0.0, "states_at_fermi_level_per_eV_per_atom": 0.6, "unenhanced_sommerfeld_coefficient_mJ_per_K2_per_mol_of_atoms": 1.42, "density_g_per_cm3": 12.0, "volume_Å3_per_atom": 19.95, "magnetic_order": "none", "formation_energy_with_spin_orbit_eV_per_atom": -0.235, "band_gap_with_spin_orbit_eV": 0.0, "states_at_fermi_level_with_spin_orbit_per_eV_per_atom": 0.6, "dimensions_of_bonding": 3, "is_polar": false, "nearest_neighbours_Å": {"Hf–Si": 2.7, "Mo–Mo": 2.71, "Hf–Mo": 2.87}, "neighbours": {"Hf1": "2 Mo at 2.91 Å, 1 Si at 3.06 Å and 10 Hf (8 at 3.23 and 2 at 3.33 Å)", "Hf2": "1 Si at 2.70 Å, 4 Mo (1 at 2.87, 1 at 2.98 and 2 at 3.12 Å) and 9 Hf at 3.06 to 3.55 Å", "Mo1": "6 Mo at 2.71 Å and 6 Hf at 2.98 Å [icosahedron]", "Mo2": "4 Mo (2 at 2.71 and 2 at 2.84 Å) and 8 Hf (2 at 2.87, 2 at 2.91 and 4 at 3.12 Å) [icosahedron]", "Si": "9 Hf (6 at 2.70 and 3 at 3.06 Å)"}, "lowest_mixture_of_other_formulas": [{"formula": "HfMo2", "space_group": "Fd-3m", "share_of_atoms": 0.429, "formation_energy_eV_per_atom": -0.166, "structure_is_from": "the Materials Project"}, {"formula": "Hf", "share_of_atoms": 0.357}, {"formula": "Hf2Si", "space_group": "I4/mcm", "share_of_atoms": 0.214, "formation_energy_eV_per_atom": -0.789, "structure_is_from": "the Materials Project"}], "energy_above_that_mixture_meV_per_atom": 9}, "notes_on_the_results": {"notes": ["The relaxed crystal is itself among the listed phases, one from the Materials Project, and the Materials Project or the COD lists a sample in its space group.", "No lower state came from starting with parallel or opposed spins."]}, "run_times": {"relaxation_and_ground_state": ["r²SCAN single point, 2 runs (28 atoms): 26 s (4×4×4 k-mesh, light settings) and 45 s (3×3×3 k-mesh, spin-polarised) on 4 vCPUs (AMD EPYC).", "r²SCAN single point, 9 runs: from 19 s (28 atoms, 4×4×4 k-mesh, spin-polarised, light settings) to 86 s (56 atoms, 32 k-points, spin-polarised, light settings) on 16 vCPUs (AMD EPYC), summing to 5.4 min.", "r²SCAN relaxation (28 atoms, 5×5×5 k-mesh, 5 steps): 29 s on 16 vCPUs (AMD EPYC).", "r²SCAN single point with band energies (28 atoms, 5×5×5 k-mesh, bands at 58 k-points): 43 s on 16 vCPUs (AMD EPYC).", "r²SCAN single point with density of states (28 atoms, 4×4×4 k-mesh, 8×8×8 k-mesh for the density of states): 29 s on 16 vCPUs (AMD EPYC).", "r²SCAN+SOC single point with density of states (28 atoms, 4×4×4 k-mesh, 8×8×8 k-mesh for the density of states): 2.3 min on 16 vCPUs (AMD EPYC).", "Together these used 2.6 vCPU-hours."]}}